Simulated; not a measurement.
{"property": "capture of carriers at a defect's level", "host": "β-Ga₂O₃", "formula": "Ga2O3", "space_group": "C2/m", "defect": "Se on a site of O", "symbol": "Se_O", "level": "(+1/0)", "lies_on": "site 1 of O's 3 kinds (3 Ga at a mean 1.91 Å in the crystal)", "series": ["Capture at the levels of Se_O in β-Ga₂O₃", "Capture at the (+1/0) level of Se_O in β-Ga₂O₃, alone and with a neighbouring defect", "Capture at the (+1/0) level of defects on a site of O in β-Ga₂O₃", "Capture at the (+1/0) level of Se on an anion's site, in several hosts"], "method": "Every value is calculated by DFT, and not measured, in our plane-wave PAW DFT code. Each is under its method's name: the screened hybrid HSE06; DD-r²SCAN, which is r²SCAN with a share of 1/ε∞ = 0.265 of unscreened exact exchange; the middle-range hybrid HISS; or plain r²SCAN, whose gap is too narrow. The cell has 170 sites, on r²SCAN's lattice, with one mean-value k-point and smooth cutoffs centred on 510 eV (HSE06 and HISS) and 540 eV (DD-r²SCAN and r²SCAN). Each charge's start came from a search of many sites, shapes and spins in r²SCAN and HSE06. HSE06 relaxed those starts. To find two states that a downhill path joins, one charge's structure is then given the other charge and relaxed. Each method relaxed both states at those spins, and followed each along the line through the minima, with closed shells kept unpolarised. Lower electronic states were searched for at both minima's structures, and not at the other points. The points take a looser SCF tolerance than the default, which moved a test's energy by under 0.2 meV. Where the carrier leaves its orbital on the defect, the difference of the two curves is extended as a straight line. Levels have Kumagai and Oba's correction (Phys. Rev. B 89, 195205), and count from that method's own band edges. The ions beyond the cell are added, as a second vibration that a point charge displaces, to the relaxation energies, Huang–Rhys factors, light, barriers and cross-sections. Cross-sections follow Alkauskas, Yan and Van de Walle (Phys. Rev. B 90, 075202), on each method's anharmonic curves. All take HSE06's electron–phonon coupling with the bands within 26 meV of the edge, uncorrected for the cell's charge, and a point charge's Sommerfeld factor at HSE06's harmonic mean mass. That analysis is by our own code. There is no spin–orbit coupling, dispersion term, vibrational entropy or narrowing of the gap by vibrations.", "lab_check": {"result": "This kind missed most of the marks that were set before it was compared with measurements. Only its levels passed. The figures are HSE06's, mostly for Si, Ge and GaN, and no gate oxide or silicon nitride was checked.", "levels": "Passed in HSE06 and DD-r²SCAN, and missed in the other two. 55 of 57 were found, and missed by 0.13 eV on average (10% of the gap), and by up to 0.67. DD-r²SCAN's missed by 0.13, HISS's by 0.18 and r²SCAN's by 0.28. Differences within a host missed by 0.14 eV, which is 90% of their mean size, though those over 0.2 eV had the right sign in 93% of pairs. The only three in oxides (Ga₂O₃ and ZnO) were all about 0.4 eV too shallow (34 to 71% of their depth). HSE06's gaps of GaN and AlN are 8% too narrow, and the other hybrids' 5 to 16% too wide. Oxides' gaps may be further off.", "relaxation_energies": "Missed. 20 were too large by 0.17 eV on average (53% of the measured mean), as an offset and not a factor, and the other hybrids' were larger still. In GaN about 0.07 eV of that comes from how the measured ones are defined. Changes within a host were good to 28%, and those over 0.1 eV had the right sign in 96% of pairs. Ten phonon energies were 37% too low, largely as they leave out the ions beyond the cell.", "light": "Missed. All 16 energies were too low, by 0.45 eV on average (17%; DD-r²SCAN's missed by 12% and HISS's by 11%) and by up to 1.3 in ZnO, though changes over 0.2 eV within a host all had the right sign. Ten widths in GaN were within 11% on average, but their order was unreliable.", "cross_sections": "Missed badly. 30 of 44 got a value. The 16 that release under three times their relaxation energy were off by a median factor of 10, and by up to 10⁵. The other 14 were off by a median factor of about 6,000, and by up to 10¹⁰ or more, nearly all too low, as were all 7 at attractive centres.", "barriers": "Missed. The cross-sections' own had a value for only 11, which missed by 0.02 eV on average, or as much as their size. Of the 16 classical barriers on the curves, 8 were under 0.1 eV, and the rest were 0.12 to 2.3 eV. So a high barrier or a small cross-section here doesn't show that the real capture is slow."}, "known_error": "A random sample, of 69 levels of 25 defects, was repeated in HSE06 in a cell about twice as large, at one k-point. In gaps over 2 eV the levels moved by 0.3% of the gap on average, the relaxation energies by 1.5% of their mean and the barriers by 5% of theirs. In narrower gaps those were 1.3%, 7% and 27%, the last mostly in a few cases. Cross-sections typically moved under twofold, but at worst by over 10⁵ (in Ge). By the later, fuller set of those repeats, about one in nine distances between the minima, and one in seven Huang–Rhys factors, moved by 10% or more. Searching 26 crossings in all coordinates changed their barriers by about 20% of their mean, and lowered 5 by over 0.1 eV. In a small cell, VASP's HSE06 repeated 172 sums of the two relaxation energies to 0.3% of their mean in the wider gaps, and to 0.5% in the narrower. In one more it ended in another electronic state, and was 55% higher. A barrier that rests on an extended curve is rough. Searching 47 defects again, with three times the random moves, found a state that was over 0.1 eV lower at 5 of their 154 stable charges (3%), all in oxides.", "definitions": "Q is the mass-weighted distance along the straight line from the higher charge's minimum (x = 0) to the lower's (x = 1). A charge's relaxation energy is its energy at the other's structure above its own minimum. Its phonon energy is from the cell's curvature along Q about that minimum, and its Huang–Rhys factor counts the phonons in its relaxation. A barrier on the curves is the least classical energy at which the two states meet, with the carrier at its band's edge. Tunnelling or a crossing off the line can make a real activation energy far lower, and a repulsive centre's field adds to it. Marcus's is (released − λ)²/4λ, for the mean relaxation energy λ, where the two are within twofold. A capture is inverted if it releases more than the final charge's relaxation energy. Light's energies are vertical ones, between the level and that band's edge. They're given where they lie in the gap and both charges keep the carrier on the defect, and don't show that it glows. A width is at half height, for a Gaussian. It takes one vibration along the line for all those in the cell, and so is narrower than they would give wherever soft and stiff ones both take part. A cross-section is for direct capture by many phonons alone, into one final structure, and is the coefficient over √(3kT/m), with the density-of-states mass. It leaves out capture through excited or hydrogen-like states, other vibrations, Auger capture and light, so a real one can be far larger. The carrier is taken to be in its band, though many oxides trap holes by themselves. A host's atom between the sites, with an empty site beside it, has sometimes just swung aside by about 1 Å, with its bonds whole. A small v is a vacancy.", "notes_with_values_in_HSE06_unless_they_name_another_method": ["In this host HSE06 traps a hole with no defect, about 0.24 eV from its band's edge. So a defect binds one only by as much as its level is deeper than that."], "band_gap_eV": {"HSE06": 4.21, "DD-r²SCAN": 5.54, "HISS": 5.39, "r²SCAN": 3.02}, "level_above_valence_band_eV": {"HSE06": 1.44, "DD-r²SCAN": 2.09, "HISS": 1.99, "r²SCAN": 0.72}, "distance_between_the_minima_u½Å": {"HSE06": 2.77, "DD-r²SCAN": 3.26, "HISS": 3.26, "r²SCAN": 2.82}, "longest_move_of_an_atom_Å": {"HSE06": 0.21, "DD-r²SCAN": 0.24, "HISS": 0.24, "r²SCAN": 0.2}, "part_of_each_relaxation_energy_from_ions_beyond_the_cell_eV": 0.3, "states": [{"charge": 1, "net_spin_μB": 1, "structure_in_HSE06": "One Se lies 0.50 Å from a 3-fold site of O, with 3 Ga at 2.32 to 2.50 Å and 5 O at 2.58 to 2.97 Å.", "relaxation_energy_eV": {"HSE06": 0.93, "DD-r²SCAN": 1.01, "HISS": 1.05, "r²SCAN": 0.77}, "phonon_energy_meV": {"HSE06": 27, "DD-r²SCAN": 24, "HISS": 25, "r²SCAN": 23}, "Huang_Rhys_factor": {"HSE06": 27.0, "DD-r²SCAN": 33.0, "HISS": 34.0, "r²SCAN": 24.0}}, {"charge": 0, "net_spin_μB": 0, "structure_in_HSE06": "One Se lies 0.48 Å from a 3-fold site of O, with 5 Ga at 2.28 to 2.92 Å and 5 O at 2.83 to 2.94 Å.", "relaxation_energy_eV": {"HSE06": 1.12, "DD-r²SCAN": 1.1, "HISS": 1.14, "r²SCAN": 0.91}, "phonon_energy_meV": {"HSE06": 30, "DD-r²SCAN": 26, "HISS": 26, "r²SCAN": 26}, "Huang_Rhys_factor": {"HSE06": 31.0, "DD-r²SCAN": 35.0, "HISS": 36.0, "r²SCAN": 27.0}}], "electron_capture": {"reaction": "Se_O(+1) + e⁻ → Se_O(0)", "centre": "attractive", "energy_released_eV": {"HSE06": 2.77, "DD-r²SCAN": 3.45, "HISS": 3.4, "r²SCAN": 2.3}, "Marcus's_barrier_eV": {"HSE06": 0.74, "DD-r²SCAN": 1.36, "HISS": 1.23, "r²SCAN": 0.64}, "emitted_light_eV": {"HSE06": 1.64, "DD-r²SCAN": 2.34, "HISS": 2.27, "r²SCAN": 1.39}, "its_width_at_0_K_eV": {"HSE06": 0.53, "DD-r²SCAN": 0.49, "HISS": 0.5, "r²SCAN": 0.47}, "absorbed_light_that_frees_the_carrier_eV": {"HSE06": 3.7, "DD-r²SCAN": 4.45, "HISS": 4.45}, "doubts_on_the_cross_section": "With the coupling at Se_O(+1) instead, HSE06 gives 1.3e-22 cm². An attractive centre often captures much faster through its hydrogen-like states.", "direct_multiphonon_cross_section_at_300_K_cm²": {"HSE06": 1.4e-20, "DD-r²SCAN": "under 1e-24", "HISS": "under 1e-24", "r²SCAN": 6.6e-20}, "in_HSE06": {"coupling_eV_per_u½Å": 0.0088, "coupling_taken_at": "Se_O(0)", "Sommerfeld_factor_at_300_K": 7.7, "coefficient_at_300_K_cm³_per_s": 3.1e-13, "cross_section_cm²": {"150 K": 1e-21, "450 K": 1.4e-19}, "its_activation_energy_near_300_K_eV": 0.14}}, "hole_capture": {"reaction": "Se_O(0) + h⁺ → Se_O(+1)", "centre": "neutral", "energy_released_eV": {"HSE06": 1.44, "DD-r²SCAN": 2.09, "HISS": 1.99, "r²SCAN": 0.72}, "barrier_rests_on_an_extended_curve_in": "HSE06 and DD-r²SCAN", "barrier_on_the_curves_eV": {"HSE06": 0.09, "r²SCAN": 0.0}, "Marcus's_barrier_eV": {"HSE06": 0.04, "DD-r²SCAN": 0.26, "HISS": 0.18, "r²SCAN": 0.0}, "emitted_light_eV": {"HSE06": 0.51, "DD-r²SCAN": 1.09, "HISS": 0.94}, "its_width_at_0_K_eV": {"DD-r²SCAN": 0.46, "HISS": 0.47}, "absorbed_light_that_frees_the_carrier_eV": {"HSE06": 2.56, "DD-r²SCAN": 3.2, "HISS": 3.12, "r²SCAN": 1.63}, "direct_multiphonon_cross_section_at_300_K_cm²": {"HSE06": 9.2e-16, "DD-r²SCAN": 2.5e-18, "HISS": 2.4e-17, "r²SCAN": 8.5e-15}, "its_range_among_the_hybrids_in_decades": 2.6, "in_HSE06": {"coupling_eV_per_u½Å": 0.014, "coupling_taken_at": "Se_O(+1)", "Sommerfeld_factor_at_300_K": 1.0, "coefficient_at_300_K_cm³_per_s": 5.5e-09, "cross_section_cm²": {"150 K": 8.2e-16, "450 K": 1.1e-15}, "its_activation_energy_near_300_K_eV": 0.01}}, "agreement_between_methods": {"the_level_lies": {"in the gap's lower half": "HSE06, DD-r²SCAN, HISS and r²SCAN"}, "the_lower_barrier_on_the_curves_is": {"the hole's": "HSE06, DD-r²SCAN, HISS and r²SCAN"}, "the_electron's_capture_is": {"inverted": "HSE06, DD-r²SCAN, HISS and r²SCAN"}, "the_hole's_capture_is": {"inverted": "HSE06, DD-r²SCAN and HISS", "not inverted": "r²SCAN"}, "range_of_λ_among_the_hybrids_as_percent_of_its_mean": 6}, "atoms_in_HSE06": {"orbital_that_takes_the_carrier": "By Löwdin's projections at x = 0.5 and one k-point, which can make like atoms differ, it has 53% on Se1 (mostly p) and 16% on O1 (mostly p), and 2% on the half of the atoms that is furthest from the defect.", "bonds_and_near_distances_that_change_most_Å_from_+1_to_0": ["Se1–O1 2.58 → 2.83", "Ga3–Se1 2.504 → 2.355", "Ga5–Se1 3.062 → 2.917", "Ga6–O1 2.032 → 1.902", "Ga4–Se1 3.005 → 2.910", "Ga3–O3 2.018 → 2.088", "Ga3–O4 2.072 → 2.138"], "columns": "atom | place at x = 0, in Å from the defect's middle | move to x = 1, in Å | moments at x = 0 and 1, in μB | Bader charges likewise", "nearest_atoms": ["Se1 | 0.00 0.00 0.00 | 0.04 0.07 0.12 | 0.52 0.00 | -0.50 -0.87", "Ga1 | -1.08 0.05 -2.06 | 0.06 0.02 0.15 | 0.01 0.00 | 1.85 1.81", "Ga2 | -0.82 -1.63 1.56 | -0.01 0.04 -0.01 | 0.01 0.00 | 1.94 1.91", "Ga3 | -0.80 1.76 1.60 | -0.03 -0.02 -0.06 | 0.04 0.00 | 1.95 1.91", "O1 | 1.97 -1.37 -0.93 | 0.16 -0.10 -0.09 | 0.20 0.00 | -1.25 -1.34", "O2 | 2.08 1.62 -1.00 | 0.05 0.01 -0.02 | 0.03 0.00 | -1.33 -1.34", "O3 | 1.14 1.66 2.16 | 0.02 0.01 0.04 | 0.01 0.00 | -1.34 -1.35", "O4 | -0.93 0.09 2.82 | -0.01 -0.02 0.06 | 0.03 0.00 | -1.33 -1.35", "Ga4 | 2.49 -1.44 0.87 | -0.06 0.00 -0.06 | 0.01 0.00 | 1.97 1.97", "Ga5 | 2.47 1.62 0.81 | -0.03 -0.03 0.00 | 0.01 0.00 | 1.97 1.97", "Ga6 | 2.32 -2.96 -2.14 | 0.04 -0.02 -0.01 | 0.01 0.00 | 2.05 2.05"]}, "curves_in_HSE06": {"columns": "x | Q in u½Å | the cell's energy in eV above its own minimum, of Se_O(+1) | of Se_O(0). Brackets mark a point that the curve leaves out, as one charge's electrons are changing their state there or before it, and a dash one that wasn't obtained.", "points": ["-1.92 | -5.32 | 2.584 | (5.788)", "-1.41 | -3.92 | 1.402 | (4.395)", "-0.93 | -2.59 | 0.605 | 2.972", "-0.46 | -1.27 | 0.144 | 1.734", "0.00 | 0.00 | 0.000 | 0.828", "0.25 | 0.69 | 0.041 | 0.469", "0.50 | 1.39 | 0.164 | 0.210", "0.75 | 2.08 | 0.363 | 0.053", "1.00 | 2.77 | 0.630 | 0.000", "1.41 | 3.90 | (1.175) | 0.144", "1.83 | 5.08 | (1.915) | 0.606", "2.25 | 6.25 | – | 1.407", "2.69 | 7.46 | – | 2.608"]}, "host_crystal": {"primitive_cell_Å": ["0.0000 3.0398 0.0000", "-1.3888 0.0000 5.6410", "6.1283 -1.5199 0.0022"], "supercell_matrix": [[-2, -2, -1], [-4, 1, 0], [1, -1, -2]], "nearest_image_Å": 12.6, "means_over_directions_in_r²SCAN": {"optical_permittivity": 3.78, "static_permittivity": 11.0, "mean_longitudinal_optical_phonon_meV": 80}, "masses_of_one_band_and_valley_in_HSE06": {"electron": {"density_of_states": 0.27, "harmonic_mean": 0.27}, "hole": {"density_of_states": 3.7, "harmonic_mean": 3.6}}}, "notes_on_the_results": {"notes_with_values_in_HSE06_unless_they_name_another_method": ["Se_O(+1) is never the lowest charge (a negative U), by at least 0.26 eV: +2 and 0 are equal at 1.70 eV from the valence band's edge."]}, "run_times": ["HSE06 relaxation and search for lower electronic states in our DFT code, 3 runs (170 atoms): 24 to 30 s each on one H100.", "HSE06 in our DFT code: both charges' relaxations, the points of both curves, and the searches for lower electronic states (170 atoms): 204 s on one H100.", "HSE06 relaxation of the perfect supercell, and band edges in the primitive cell, in our DFT code (170 atoms): 19 s on one H200.", "HSE06 electron–phonon couplings with the band edges in our DFT code (170 atoms): 175 s on one H100.", "DD-r²SCAN in our DFT code: both charges' relaxations, the points of both curves, and the searches for lower electronic states (170 atoms): 291 s on one H100.", "DD-r²SCAN relaxation of the perfect supercell, and band edges in the primitive cell, in our DFT code (170 atoms): 17 s on one H200.", "HISS in our DFT code: both charges' relaxations, the points of both curves, and the searches for lower electronic states (170 atoms): 376 s on one H100.", "HISS relaxation of the perfect supercell, and band edges in the primitive cell, in our DFT code (170 atoms): 51 s on one H200.", "r²SCAN in our DFT code: both charges' relaxations, the points of both curves, and the searches for lower electronic states (170 atoms): 1,039 s on 32 vCPUs (AMD EPYC 9755).", "r²SCAN relaxation of the perfect supercell, and band edges in the primitive cell, in our DFT code (170 atoms): 20 s on 32 vCPUs (AMD EPYC)."]}